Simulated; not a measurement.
{"formula": "K3NaZr2O6", "space_group": "C2/m", "property": "band gap", "method": {"name": "HSE06, without phonons or spin–orbit coupling, but for the values that name the coupling", "program": "dft", "known_error": "In our tests on crystals other than halides to which it gave 4 to 6 eV, HSE06 missed 14 measured band gaps by 0.4 eV on average, nearly always too narrow, and 28 edges of absorption by as much, either way."}, "notes": ["Coordinates of k are in the reciprocal axes of the conventional cell."], "structure": {"cell": {"a": 5.728, "b": 9.922, "c": 6.437, "beta": 107.2}, "sites": [["K", "2a", 0, 0, 0], ["K", "4g", 0, 0.3438, 0], ["Na", "2d", 0, 0.5, 0.5], ["Zr", "4h", 0, 0.1671, 0.5], ["O", "4i", 0.1884, 0, 0.6836], ["O", "8j", 0.2495, 0.1879, 0.3126]], "relaxed_in": "r²SCAN", "starting_structure": "a calculated one from the Open Quantum Materials Database"}, "values": {"band_gap_eV": 5.89, "gap_type": "direct", "valence_top_at": "zone-boundary point k = (0, 1, 0)", "conduction_bottom_at": "zone-boundary point k = (0, 1, 0)", "least_direct_gap_eV": 5.89, "band_gap_with_spin_orbit_eV": 5.89}, "ground_state": {"method": "r²SCAN", "program": "dft", "energy_above_hull_meV_per_atom": 0, "band_gap_eV": 4.81, "magnetic_order": "none"}, "notes_on_the_results": {"notes": ["The conduction bands are as low at the zone-boundary point k = (0.5, 0.5, −0.5), to within 0.01 eV.", "Spin–orbit coupling doesn't change the gap in r²SCAN on this structure, and so is taken not to change HSE06's."]}, "run_times": {"this_property": ["HSE06 single point with band energies (12 atoms, 30 k-points, bands at 5 k-points): 10 s on 16 vCPUs (AMD EPYC).", "r²SCAN+SOC single point with band energies (12 atoms, 4×4×4 k-mesh, with a search for the band edges over many further k-points): 22 s on 16 vCPUs (Intel Xeon).", "Together these used 8.5 vCPU-minutes.", "Of these, the runs added for a study of the band edges with spin–orbit coupling (methods run: r²SCAN+SOC) used 5.9 vCPU-minutes.", "A calculation may also rest on runs that weren't added for it."]}}